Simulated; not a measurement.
{"formula": "BaSeS2", "space_group": "P-42_1m", "property": "Seebeck coefficient against doping and temperature", "of": {"carriers": "holes"}, "method": {"name": "Boltzmann equation at a constant relaxation time, on r²SCAN's bands with spin–orbit coupling and without rVV10", "program": "The DFT code and BoltzTraP2 26.3.1", "known_error": "In our only tests with gaps over 1 eV in r²SCAN, on three oxides and TiCoSb, whose gaps reach 2.2 eV, it fell short of all 14 measured coefficients, typically by a third."}, "notes": ["BoltzTraP2 interpolated the bands from 101 k-points that symmetry leaves distinct, and misses further points near the edges by about 1 meV.", "Each mass is that of one parabolic band with as many holes and the same conductivity or Seebeck coefficient.", "The values without an axis are for grains of all orientations side by side.", "While one sign of carrier conducts, the coefficient depends on how the relaxation time changes with energy, and not on its length. The second set of values has scattering in proportion to the density of states, which in doped crystals missed measurements by more, nearly always falling short, and sometimes had the wrong sign.", "Doping only moves the Fermi level in the static crystal's bands, which is crude at 10²¹ per cm³. Phonon drag and polarons are left out, and whether the crystal can be so doped or so heated isn't calculated.", "The remaining notes are on the crystal's structure and ground state.", "The gap in r²SCAN+rVV10 is typically 20 to 30% too narrow, by our tests."], "caution": "Some of these results are doubtful; see the notes after them.", "structure": {"cell": {"a": 7.051, "c": 4.088}, "sites": [["Ba", "2a", 0, 0, 0], ["Se", "2c", 0, 0.5, 0.1783], ["S", "4e", 0.1855, 0.6855, 0.4838]], "relaxed_in": "r²SCAN+rVV10", "starting_structure": "a calculated one from the Open Quantum Materials Database"}, "values": {"net_doping_per_cm3": [1e+18, 1e+19, 1e+20, 1e+21], "seebeck_coefficient_microvolt_per_K": {"300 K": [590, 394, 209, 85], "600 K": [709, 511, 318, 151], "900 K": [769, 572, 375, 189]}, "seebeck_coefficient_with_scattering_by_density_of_states_microvolt_per_K": {"300 K": [503, 309, 136, 17], "600 K": [616, 418, 226, 66], "900 K": [680, 485, 289, 111]}, "seebeck_coefficient_by_axis_microvolt_per_K": {"a": {"300 K": [597, 400, 215, 93], "600 K": [720, 522, 329, 161], "900 K": [780, 582, 385, 198]}, "c": {"300 K": [580, 383, 196, 67], "600 K": [685, 487, 292, 124], "900 K": [742, 544, 348, 162]}}, "conductivity_over_relaxation_time_1e18_per_ohm_m_s": {"300 K": [0.019, 0.18, 1.8, 14], "600 K": [0.015, 0.15, 1.4, 12], "900 K": [0.012, 0.12, 1.1, 10]}, "conductivity_over_relaxation_time_by_axis_1e18_per_ohm_m_s": {"a": {"300 K": [0.018, 0.18, 1.7, 15], "600 K": [0.015, 0.15, 1.5, 13], "900 K": [0.013, 0.13, 1.2, 11]}, "c": {"300 K": [0.02, 0.2, 1.9, 12], "600 K": [0.014, 0.14, 1.3, 9.9], "900 K": [0.0096, 0.096, 0.94, 7.7]}}, "undoped_seebeck_coefficient_microvolt_per_K": {"900 K": -385}, "undoped_seebeck_coefficient_with_scattering_by_density_of_states_microvolt_per_K": {"900 K": -772}, "undoped_seebeck_coefficient_by_axis_microvolt_per_K": {"a": {"900 K": -398}, "c": {"900 K": -345}}, "undoped_conductivity_over_relaxation_time_1e18_per_ohm_m_s": {"900 K": 0.00042}, "undoped_conductivity_over_relaxation_time_by_axis_1e18_per_ohm_m_s": {"a": {"900 K": 0.00047}, "c": {"900 K": 0.00031}}, "undoped_carriers_of_each_sign_per_cm3": {"900 K": 1.1e+16}, "fermi_level_below_the_valence_band_top_eV": {"300 K": [-0.11, -0.04, 0.02, 0.14], "600 K": [-0.29, -0.17, -0.04, 0.11], "900 K": [-0.5, -0.32, -0.14, 0.06]}, "conductivity_mass_in_electron_masses": {"300 K": [1.5, 1.5, 1.6, 2.0], "600 K": [1.9, 1.9, 2.0, 2.3], "900 K": [2.4, 2.4, 2.5, 2.8]}, "seebeck_mass_in_electron_masses": {"300 K": [2.1, 2.1, 2.2, 3.0], "600 K": [2.7, 2.7, 2.7, 3.1], "900 K": [2.8, 2.8, 2.8, 2.9]}, "highest_power_factor_over_relaxation_time_1e10_W_per_m_K2_s": {"300 K": 10, "600 K": 28, "900 K": 36}, "doping_at_that_power_factor_per_cm3": {"300 K": 1e+21, "600 K": 1e+21, "900 K": 1e+21}, "seebeck_coefficient_at_that_power_factor_microvolt_per_K": {"300 K": 85, "600 K": 151, "900 K": 189}, "with_a_coefficient_of_at_least_100_microvolt_per_K": {"highest_power_factor_over_relaxation_time_1e10_W_per_m_K2_s": {"300 K": 9.7}, "doping_at_that_power_factor_per_cm3": {"300 K": 6e+20}, "seebeck_coefficient_at_that_power_factor_microvolt_per_K": {"300 K": 101}}, "gap_of_these_bands_eV": 1.58}, "ground_state": {"method": "r²SCAN+rVV10", "program": "dft", "energy_above_hull_meV_per_atom": 0, "magnetic_order": "none"}, "notes_on_the_results": {"notes": ["The bands have a gap of 1.58 eV, against a gap of 1.59 eV without spin–orbit coupling.", "Within 0.3 eV of their top, the valence bands have maxima at Γ (one valley), at Γ (one valley, 0.02 eV lower) and at X (2 valleys, in one spin–orbit branch, 0.20 eV lower). Valleys with a barrier of under 15 meV between them count as one. Where the coupling parts the spins, a valley that is named for a point may lie beside it.", "The undoped values hang on the gap, and the coefficient above all on the assumption that electrons and holes have the same relaxation time. At 900 K they hold only for a perfect crystal, since a real one's defects can outnumber so few carriers. At 900 K the coefficient can be tens of μV/K off, since the sums count no state over 18 kT from the Fermi level. At 300 and 600 K the gap is too wide for the sums to give them.", "The highest power factor is sought among the dopings of 10¹⁷ to 10²¹ per cm³ that give the coefficient the carriers' own sign, and leave the Fermi level within 0.5 eV of the gap. At 300, 600 and 900 K it is still rising at one of those limits. At 300 K its coefficient is under 100 μV/K in size, so the carriers' own conduction of heat would leave a poor thermoelectric."]}, "run_times": {"this_property": ["r²SCAN single point, 2 runs (8 atoms): 6 s (48 k-points) and 11 s (180 k-points) on 4 vCPUs (AMD EPYC).", "r²SCAN single point with band energies, 2 runs (8 atoms, 48 k-points): 8 s (bands at 3 k-points) and 14 s (bands at 54 k-points) on 4 vCPUs (AMD EPYC).", "r²SCAN+SOC single point with band energies, 3 runs (8 atoms, 48 k-points): from 14 s (bands at 30 k-points) to 34 s (bands at 68 k-points) on 16 vCPUs (Intel Xeon), summing to 66 s.", "BoltzTraP2, band interpolation and Boltzmann transport (8 atoms, 16 bands, 101 irreducible k-points): 5 s on 4 vCPUs (AMD EPYC).", "BoltzTraP2, band interpolation and search for valleys (8 atoms, 16 bands, 101 irreducible k-points): 2 s on 4 vCPUs (AMD EPYC).", "Together these used 21 vCPU-minutes."]}}